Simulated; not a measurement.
{"material": "amorphous Al₀.₇Nb₀.₃O₁.₈ on Ga₂AsSb", "family": "amorphous insulators on silicon, germanium and other cubic channels", "design": {"channel": "Ga2AsSb", "host": "Al", "guest": "Nb", "share": 0.3, "nitrogen": 0}, "what": "one periodic stack of amorphous Al₀.₇Nb₀.₃O₁.₈ and Ga₂AsSb(001), with two interfaces", "formula": "Al39Ga48Nb17As20O113Sb20", "method": "A stack is periodic, with two abrupt interfaces on Ga₂AsSb(001), and has no native oxide, interlayer, hydrogen or fixed charge. Both of the channel's faces end in Ga. The insulator has just enough extra anions to take the electrons of the faces' cut bonds. The channel is an unstrained, ordered cell of eight atoms, and not a random alloy. The insulator was melted and quenched between the faces by the learned potential PET-MAD, with every mass set to 25 u, under restraints that keep the channel whole, its back bonds free of anions, the anions apart and the film unpolarised. Then r²SCAN relaxed it for up to about eight steps at one k-point, with the channel's inner planes held, and lined up the two sides by the potentials at their atoms. The insulator's edges are medians over 6 cells of the glass alone, which PET-MAD quenched and r²SCAN relaxed. They are from PBE0 with 1/ε∞ of exact exchange, in one snapshot of PET-MAD's zero-point and 300 K vibrations. The channel's edges are HSE06's at r²SCAN's lattice, with the valence edge raised as spin–orbit coupling raises r²SCAN's. The code is our DFT code, but for the channel's lattice and spin–orbit shift and the glass's ε∞, which are VASP's.", "check_against_measurements": {"summary": "This method failed its check, against internal photoemission from one group on 12 channels and photoemission from seven groups on silicon. Between channels, a change in the insulator's conduction edge over the channel's valence edge was 0.68 eV off (root mean square), where 0.5 was allowed and predicting no change gives 0.70. A change of insulator was 0.69 eV off for electrons, against 0.64, and 0.87 for holes, against 0.92. Without silica, both were about twice as far off as predicting no change. Against internal photoemission, the conduction edges of insulators other than silica lay 0.5 eV too low on silicon, on average, and 0.5 eV too high on germanium. Barriers for holes were 0.7 eV too high on average, and Al₂O₃'s and HfO₂'s on silicon 0.9 to 2.3 eV too high. Nine of the alloy channels weren't compared, SiGe among them. The channel's gap, which the barrier for electrons subtracts, is unchecked, as are the density, the permittivity and the bonds.", "properties": {}}, "caveats": ["The potential feels no long-range field, and it sets where the ions near the interface end up, and so the interface's dipole. Melting eight pairs again in r²SCAN moved their mean barriers by up to 0.7 eV, and the standard errors leave that out.", "A stack has a gap if r²SCAN gives it over 0.3 eV at its one k-point. The others are averaged in, and the mean is unsound if they are the majority.", "By our own rule, a cell is partly crystallised if its cations' strongest Bragg peak is over half a perfect crystal's. Glassy ones have 0.15 to 0.4 of it, and some lie between.", "The hybrid's gaps of these glasses can miss those of real films by about 2 eV either way. Silica's is 9.9 eV against a measured 8.9 (Afanas'ev and Stesmans, 2000)."], "this_stack": {"electron_barrier_ev": 1.806, "hole_barrier_ev": 3.783, "r2scan_gap_at_one_k_point_ev": 0.98}, "mean_of_all_stacks": {"electron_barrier_ev": 1.776, "hole_barrier_ev": 3.812, "percent_with_a_gap": 100.0}, "partly_crystallised": false, "strongest_bragg_peak_of_the_cations": 0.181, "mean_atom_of_the_channel_faces": {"bonds_to_insulator_anions": 2.0, "bonds_to_insulator_cations": 0.125, "bonds_along_the_face": 0.0, "share_with_under_four_bonds": 0.062}, "largest_force_left_ev_angstrom": 0.532, "quench_ps": 13.8, "structure_from_learned_potential": {"lattice_angstrom": [[11.814, 0.0, 0.0], [0.0, 11.814, 0.0], [0.0, 0.0, 33.747]], "sites_fractional": [["Ga", 0.0007, 0.9964, 0.4266], ["Ga", 0.2083, 0.2092, 0.4368], ["Ga", 0.0137, 0.4967, 0.4292], ["Ga", 0.2123, 0.7206, 0.4172], ["Ga", 0.5532, 0.0178, 0.4495], ["Ga", 0.7302, 0.2464, 0.4441], ["Ga", 0.5339, 0.5064, 0.4518], ["Ga", 0.7985, 0.7934, 0.4382], ["As", 0.1266, 0.362, 0.3911], ["Sb", 0.3796, 0.1082, 0.4017], ["As", 0.1203, 0.876, 0.3854], ["Sb", 0.391, 0.6141, 0.3971], ["As", 0.6173, 0.3746, 0.3989], ["Sb", 0.8657, 0.1362, 0.3927], ["As", 0.6373, 0.881, 0.3989], ["Sb", 0.8641, 0.6218, 0.394], ["Ga", 0.0059, 0.2481, 0.3485], ["Ga", 0.2487, 0.0043, 0.3495], ["Ga", 0.9998, 0.74, 0.3479], ["Ga", 0.245, 0.4995, 0.3508], ["Ga", 0.5017, 0.2474, 0.3547], ["Ga", 0.7408, 0.0028, 0.3505], ["Ga", 0.5121, 0.7525, 0.3528], ["Ga", 0.7304, 0.4933, 0.3516], ["As", 0.125, 0.125, 0.3063], ["Sb", 0.375, 0.375, 0.3063], ["As", 0.125, 0.625, 0.3063], ["Sb", 0.375, 0.875, 0.3063], ["As", 0.625, 0.125, 0.3063], ["Sb", 0.875, 0.375, 0.3063], ["As", 0.625, 0.625, 0.3063], ["Sb", 0.875, 0.875, 0.3063], ["Ga", 0.0087, 0.0, 0.2625], ["Ga", 0.2413, 0.25, 0.2625], ["Ga", 0.0087, 0.5, 0.2625], ["Ga", 0.2413, 0.75, 0.2625], ["Ga", 0.5087, 0.0, 0.2625], ["Ga", 0.7413, 0.25, 0.2625], ["Ga", 0.5087, 0.5, 0.2625], ["Ga", 0.7413, 0.75, 0.2625], ["As", 0.125, 0.375, 0.2188], ["Sb", 0.375, 0.125, 0.2188], ["As", 0.125, 0.875, 0.2188], ["Sb", 0.375, 0.625, 0.2188], ["As", 0.625, 0.375, 0.2188], ["Sb", 0.875, 0.125, 0.2188], ["As", 0.625, 0.875, 0.2188], ["Sb", 0.875, 0.625, 0.2188], ["Ga", 0.0087, 0.25, 0.175], ["Ga", 0.2413, 0.0, 0.175], ["Ga", 0.0087, 0.75, 0.175], ["Ga", 0.2413, 0.5, 0.175], ["Ga", 0.5087, 0.25, 0.175], ["Ga", 0.7413, 0.0, 0.175], ["Ga", 0.5087, 0.75, 0.175], ["Ga", 0.7413, 0.5, 0.175], ["As", 0.125, 0.125, 0.1313], ["Sb", 0.375, 0.375, 0.1313], ["As", 0.125, 0.625, 0.1313], ["Sb", 0.375, 0.875, 0.1313], ["As", 0.625, 0.125, 0.1313], ["Sb", 0.875, 0.375, 0.1313], ["As", 0.625, 0.625, 0.1313], ["Sb", 0.875, 0.875, 0.1313], ["Ga", 0.0037, 0.0104, 0.0877], ["Ga", 0.2455, 0.2438, 0.0885], ["Ga", 0.01, 0.4971, 0.0859], ["Ga", 0.2381, 0.7519, 0.0881], ["Ga", 0.5129, 0.9966, 0.0855], ["Ga", 0.7373, 0.255, 0.086], ["Ga", 0.5036, 0.5079, 0.0884], ["Ga", 0.738, 0.7505, 0.0879], ["As", 0.1335, 0.363, 0.0446], ["Sb", 0.3814, 0.1264, 0.0425], ["As", 0.1279, 0.8871, 0.0477], ["Sb", 0.3656, 0.6262, 0.0429], ["As", 0.6248, 0.3935, 0.0469], ["Sb", 0.8794, 0.1356, 0.0395], ["As", 0.6298, 0.8729, 0.0395], ["Sb", 0.8638, 0.6208, 0.0452], ["Ga", 0.0541, 0.2185, 0.9964], ["Ga", 0.2481, 0.9986, 0.9998], ["Ga", 0.9762, 0.7897, 0.0133], ["Ga", 0.2503, 0.4774, 0.9991], ["Ga", 0.4836, 0.2978, 0.0068], ["Ga", 0.7664, 0.9888, 0.9969], ["Ga", 0.5227, 0.7242, 0.9999], ["Ga", 0.7339, 0.5056, 0.99], ["O", 0.2845, 0.9391, 0.9471], ["O", 0.9727, 0.9955, 0.5229], ["O", 0.1654, 0.5463, 0.9598], ["O", 0.014, 0.5649, 0.5918], ["O", 0.0412, 0.7052, 0.8267], ["Nb", 0.4635, 0.1434, 0.7712], ["Al", 0.8256, 0.8996, 0.6855], ["O", 0.8802, 0.8869, 0.9826], ["O", 0.6457, 0.5964, 0.4701], ["Al", 0.729, 0.6476, 0.6661], ["Al", 0.1801, 0.2892, 0.5222], ["Al", 0.2553, 0.5943, 0.6734], ["O", 0.742, 0.3639, 0.9659], ["O", 0.3594, 0.5412, 0.9095], ["O", 0.9773, 0.8574, 0.7036], ["O", 0.2719, 0.4575, 0.7719], ["O", 0.2412, 0.2986, 0.4768], ["Al", 0.4263, 0.7427, 0.8362], ["Nb", 0.2048, 0.0716, 0.8276], ["O", 0.1922, 0.4138, 0.5482], ["Al", 0.3467, 0.3979, 0.733], ["Al", 0.5622, 0.5319, 0.823], ["O", 0.0275, 0.8193, 0.6242], ["Al", 0.2738, 0.2495, 0.8852], ["O", 0.4851, 0.4218, 0.7152], ["O", 0.0042, 0.9057, 0.7793], ["O", 0.8805, 0.9862, 0.6459], ["O", 0.6044, 0.5998, 0.9777], ["Al", 0.922, 0.8534, 0.5091], ["O", 0.7952, 0.2708, 0.8268], ["O", 0.9185, 0.2308, 0.6588], ["Al", 0.407, 0.946, 0.6163], ["O", 0.5283, 0.6486, 0.8531], ["Al", 0.0528, 0.1113, 0.5073], ["O", 0.7576, 0.585, 0.5529], ["Nb", 0.8964, 0.6567, 0.8098], ["Nb", 0.966, 0.9552, 0.5894], ["O", 0.1205, 0.9578, 0.5779], ["O", 0.0396, 0.7527, 0.9648], ["O", 0.3629, 0.0414, 0.5818], ["O", 0.1662, 0.6758, 0.8918], ["Al", 0.3604, 0.5767, 0.5157], ["O", 0.8319, 0.0628, 0.7983], ["O", 0.402, 0.5945, 0.5638], ["Nb", 0.1408, 0.8848, 0.663], ["O", 0.8378, 0.4278, 0.8914], ["O", 0.2039, 0.7287, 0.5857], ["O", 0.0663, 0.3748, 0.7826], ["O", 0.6241, 0.5406, 0.7756], ["O", 0.8774, 0.8535, 0.5631], ["O", 0.2213, 0.1061, 0.889], ["O", 0.6765, 0.6509, 0.9079], ["O", 0.9037, 0.0887, 0.7245], ["O", 0.2195, 0.6372, 0.5121], ["Nb", 0.0501, 0.7901, 0.7479], ["O", 0.0841, 0.1039, 0.7948], ["O", 0.038, 0.9486, 0.9164], ["O", 0.1854, 0.1338, 0.5324], ["Nb", 0.7121, 0.1408, 0.8217], ["O", 0.785, 0.7271, 0.8383], ["O", 0.3427, 0.0597, 0.7998], ["O", 0.0313, 0.2848, 0.8642], ["Al", 0.9243, 0.3688, 0.5072], ["Nb", 0.1877, 0.7554, 0.8467], ["O", 0.3774, 0.3909, 0.9799], ["O", 0.2824, 0.8828, 0.5266], ["O", 0.9966, 0.4942, 0.4876], ["Al", 0.1857, 0.7723, 0.5363], ["O", 0.7582, 0.7746, 0.6873], ["O", 0.9211, 0.7155, 0.9066], ["O", 0.2825, 0.9009, 0.6437], ["O", 0.4444, 0.4405, 0.8266], ["O", 0.8858, 0.5477, 0.9649], ["O", 0.6154, 0.7452, 0.5451], ["Al", 0.9582, 0.0464, 0.7732], ["O", 0.4332, 0.7976, 0.7879], ["Nb", 0.939, 0.2797, 0.602], ["Al", 0.555, 0.9586, 0.6949], ["O", 0.4788, 0.0416, 0.7303], ["O", 0.2362, 0.4532, 0.7001], ["Nb", 0.9484, 0.3268, 0.9087], ["Al", 0.0955, 0.6737, 0.6183], ["O", 0.532, 0.9326, 0.9156], ["O", 0.8963, 0.7152, 0.7597], ["O", 0.0222, 0.3192, 0.9579], ["O", 0.5146, 0.9377, 0.4965], ["O", 0.8529, 0.2056, 0.919], ["O", 0.5223, 0.9649, 0.6459], ["Al", 0.956, 0.0937, 0.6737], ["Nb", 0.5316, 0.6034, 0.9196], ["O", 0.2402, 0.3593, 0.9178], ["O", 0.1438, 0.7007, 0.669], ["O", 0.0943, 0.0954, 0.4565], ["O", 0.106, 0.6296, 0.4418], ["Al", 0.3101, 0.5004, 0.8192], ["O", 0.6381, 0.2533, 0.8881], ["O", 0.8486, 0.4043, 0.6287], ["O", 0.4706, 0.8269, 0.7048], ["Al", 0.2466, 0.0126, 0.5544], ["O", 0.6429, 0.4312, 0.8461], ["Nb", 0.3351, 0.7912, 0.7439], ["Al", 0.1602, 0.0176, 0.9269], ["Al", 0.6694, 0.9742, 0.9092], ["O", 0.92, 0.8895, 0.4555], ["O", 0.7496, 0.2815, 0.71], ["O", 0.8007, 0.6308, 0.6206], ["Al", 0.3928, 0.3984, 0.9264], ["O", 0.7085, 0.0614, 0.9515], ["Al", 0.8491, 0.3663, 0.6819], ["Nb", 0.0983, 0.4617, 0.7381], ["O", 0.456, 0.7385, 0.9478], ["O", 0.2028, 0.7838, 0.7812], ["O", 0.6842, 0.0411, 0.8622], ["O", 0.6424, 0.1333, 0.4637], ["O", 0.5372, 0.2096, 0.8196], ["O", 0.4249, 0.8158, 0.5871], ["Al", 0.1216, 0.3466, 0.8295], ["O", 0.8032, 0.7594, 0.493], ["O", 0.0909, 0.0362, 0.666], ["O", 0.045, 0.7561, 0.5147], ["Al", 0.5013, 0.7184, 0.6688], ["O", 0.7841, 0.8753, 0.9101], ["Al", 0.7469, 0.1361, 0.7251], ["Al", 0.863, 0.5215, 0.5898], ["O", 0.3812, 0.2562, 0.7485], ["Al", 0.1342, 0.4603, 0.5916], ["Al", 0.6849, 0.679, 0.5879], ["O", 0.6457, 0.1376, 0.7655], ["Al", 0.082, 0.6187, 0.4935], ["O", 0.3555, 0.8182, 0.8732], ["O", 0.8608, 0.5048, 0.8122], ["O", 0.4176, 0.2885, 0.889], ["O", 0.4213, 0.4786, 0.4854], ["O", 0.233, 0.2427, 0.834], ["O", 0.4226, 0.7138, 0.4957], ["Nb", 0.0086, 0.6043, 0.9402], ["Nb", 0.6917, 0.236, 0.9386], ["O", 0.5422, 0.45, 0.9234], ["Nb", 0.6215, 0.4919, 0.724], ["O", 0.1457, 0.1002, 0.9731], ["O", 0.8177, 0.3294, 0.4765], ["O", 0.3229, 0.6533, 0.7226], ["O", 0.308, 0.6493, 0.828], ["O", 0.173, 0.9223, 0.845], ["Nb", 0.4654, 0.8229, 0.5289], ["Al", 0.5313, 0.3228, 0.8562], ["O", 0.5834, 0.6256, 0.7001], ["Al", 0.4044, 0.8664, 0.9212], ["O", 0.6059, 0.6964, 0.6319], ["O", 0.7568, 0.5044, 0.6914], ["O", 0.0805, 0.6116, 0.7478], ["O", 0.9781, 0.4181, 0.7063], ["O", 0.5531, 0.2267, 0.9656], ["Al", 0.3461, 0.6828, 0.5981], ["Al", 0.7039, 0.6591, 0.5107], ["O", 0.0818, 0.3266, 0.609], ["O", 0.9356, 0.1256, 0.5875], ["O", 0.1959, 0.8668, 0.7179], ["O", 0.7063, 0.9987, 0.7028], ["Al", 0.781, 0.7389, 0.89], ["O", 0.0451, 0.4939, 0.9021], ["O", 0.3774, 0.6592, 0.6492], ["Al", 0.9363, 0.8566, 0.9329], ["O", 0.2044, 0.5442, 0.6258], ["Al", 0.2037, 0.5085, 0.904], ["Al", 0.788, 0.41, 0.8438], ["O", 0.8931, 0.3905, 0.5588], ["O", 0.0256, 0.2592, 0.5146], ["O", 0.1988, 0.4618, 0.8499]]}, "structure_after_r2scan": {"lattice_angstrom": [[11.814, 0.0, 0.0], [0.0, 11.814, 0.0], [0.0, 0.0, 33.747]], "sites_fractional": [["Ga", 0.0073, 0.0001, 0.4267], ["Ga", 0.2126, 0.2178, 0.4369], ["Ga", 0.0165, 0.4999, 0.4291], ["Ga", 0.2174, 0.7242, 0.4175], ["Ga", 0.5566, 0.0223, 0.45], ["Ga", 0.7369, 0.2499, 0.4435], ["Ga", 0.5395, 0.5096, 0.4509], ["Ga", 0.8057, 0.7998, 0.4381], ["As", 0.1278, 0.3647, 0.3907], ["Sb", 0.3816, 0.1108, 0.403], ["As", 0.1237, 0.8778, 0.3852], ["Sb", 0.3931, 0.6153, 0.3969], ["As", 0.6209, 0.3761, 0.3991], ["Sb", 0.8698, 0.1371, 0.393], ["As", 0.6414, 0.8843, 0.3999], ["Sb", 0.8664, 0.625, 0.3946], ["Ga", 0.007, 0.2495, 0.3482], ["Ga", 0.2526, 0.0073, 0.3497], ["Ga", 0.0016, 0.7411, 0.348], ["Ga", 0.2465, 0.5021, 0.3507], ["Ga", 0.503, 0.2479, 0.355], ["Ga", 0.7428, 0.005, 0.3506], ["Ga", 0.5137, 0.7542, 0.3529], ["Ga", 0.7323, 0.4954, 0.3518], ["As", 0.125, 0.125, 0.3063], ["Sb", 0.375, 0.375, 0.3063], ["As", 0.125, 0.625, 0.3063], ["Sb", 0.375, 0.875, 0.3063], ["As", 0.625, 0.125, 0.3063], ["Sb", 0.875, 0.375, 0.3063], ["As", 0.625, 0.625, 0.3063], ["Sb", 0.875, 0.875, 0.3063], ["Ga", 0.0087, 0.0, 0.2625], ["Ga", 0.2413, 0.25, 0.2625], ["Ga", 0.0087, 0.5, 0.2625], ["Ga", 0.2413, 0.75, 0.2625], ["Ga", 0.5087, 0.0, 0.2625], ["Ga", 0.7413, 0.25, 0.2625], ["Ga", 0.5087, 0.5, 0.2625], ["Ga", 0.7413, 0.75, 0.2625], ["As", 0.125, 0.375, 0.2188], ["Sb", 0.375, 0.125, 0.2188], ["As", 0.125, 0.875, 0.2188], ["Sb", 0.375, 0.625, 0.2188], ["As", 0.625, 0.375, 0.2188], ["Sb", 0.875, 0.125, 0.2188], ["As", 0.625, 0.875, 0.2188], ["Sb", 0.875, 0.625, 0.2188], ["Ga", 0.0087, 0.25, 0.175], ["Ga", 0.2413, 0.0, 0.175], ["Ga", 0.0087, 0.75, 0.175], ["Ga", 0.2413, 0.5, 0.175], ["Ga", 0.5087, 0.25, 0.175], ["Ga", 0.7413, 0.0, 0.175], ["Ga", 0.5087, 0.75, 0.175], ["Ga", 0.7413, 0.5, 0.175], ["As", 0.125, 0.125, 0.1313], ["Sb", 0.375, 0.375, 0.1313], ["As", 0.125, 0.625, 0.1313], ["Sb", 0.375, 0.875, 0.1313], ["As", 0.625, 0.125, 0.1313], ["Sb", 0.875, 0.375, 0.1313], ["As", 0.625, 0.625, 0.1313], ["Sb", 0.875, 0.875, 0.1313], ["Ga", 0.004, 0.0096, 0.0875], ["Ga", 0.2459, 0.2432, 0.0879], ["Ga", 0.0096, 0.4969, 0.0857], ["Ga", 0.2394, 0.7505, 0.0878], ["Ga", 0.5128, 0.9962, 0.0852], ["Ga", 0.7389, 0.2535, 0.0859], ["Ga", 0.5036, 0.5074, 0.088], ["Ga", 0.7381, 0.7494, 0.0874], ["As", 0.1321, 0.3613, 0.043], ["Sb", 0.3817, 0.1251, 0.041], ["As", 0.1272, 0.8846, 0.0467], ["Sb", 0.3645, 0.6231, 0.0414], ["As", 0.6234, 0.3888, 0.0458], ["Sb", 0.8786, 0.1335, 0.0383], ["As", 0.6278, 0.8694, 0.0374], ["Sb", 0.8632, 0.6195, 0.0437], ["Ga", 0.0525, 0.2154, 0.9957], ["Ga", 0.2478, 0.9956, 0.9991], ["Ga", 0.9743, 0.7891, 0.0122], ["Ga", 0.2498, 0.4757, 0.9974], ["Ga", 0.4828, 0.2938, 0.0046], ["Ga", 0.7655, 0.986, 0.9959], ["Ga", 0.5198, 0.7191, 0.9978], ["Ga", 0.7333, 0.4972, 0.9907], ["O", 0.2861, 0.9374, 0.9451], ["O", 0.9838, 0.9999, 0.5245], ["O", 0.1639, 0.5468, 0.9581], ["O", 0.016, 0.5738, 0.5909], ["O", 0.0453, 0.7107, 0.8228], ["Nb", 0.4574, 0.1433, 0.7704], ["Al", 0.8363, 0.8982, 0.6857], ["O", 0.8787, 0.885, 0.9808], ["O", 0.6521, 0.6012, 0.4681], ["Al", 0.734, 0.6527, 0.6653], ["Al", 0.1837, 0.2957, 0.5223], ["Al", 0.26, 0.6023, 0.6718], ["O", 0.7442, 0.3573, 0.963], ["O", 0.3597, 0.5421, 0.9091], ["O", 0.9842, 0.8599, 0.7031], ["O", 0.281, 0.4568, 0.7702], ["O", 0.2421, 0.3102, 0.4765], ["Al", 0.4299, 0.7428, 0.8335], ["Nb", 0.2006, 0.0739, 0.8285], ["O", 0.194, 0.4158, 0.5505], ["Al", 0.3587, 0.4014, 0.7306], ["Al", 0.5685, 0.5313, 0.8191], ["O", 0.03, 0.8273, 0.6241], ["Al", 0.2718, 0.2496, 0.8851], ["O", 0.4972, 0.4225, 0.7159], ["O", 0.001, 0.9106, 0.7792], ["O", 0.8795, 0.9928, 0.6471], ["O", 0.599, 0.5905, 0.9742], ["Al", 0.9272, 0.8587, 0.5098], ["O", 0.8002, 0.2689, 0.8243], ["O", 0.9074, 0.2432, 0.6609], ["Al", 0.4126, 0.9678, 0.6185], ["O", 0.532, 0.6481, 0.8492], ["Al", 0.0596, 0.1171, 0.5069], ["O", 0.761, 0.5915, 0.5517], ["Nb", 0.8983, 0.661, 0.8081], ["Nb", 0.9673, 0.9654, 0.5899], ["O", 0.1231, 0.9781, 0.5833], ["O", 0.035, 0.7502, 0.9631], ["O", 0.3609, 0.0624, 0.5853], ["O", 0.1677, 0.6735, 0.8886], ["Al", 0.3705, 0.6, 0.5114], ["O", 0.8129, 0.0693, 0.79], ["O", 0.4123, 0.6447, 0.5581], ["Nb", 0.1424, 0.896, 0.6623], ["O", 0.8367, 0.4251, 0.8891], ["O", 0.2081, 0.738, 0.5857], ["O", 0.0731, 0.3803, 0.7812], ["O", 0.6332, 0.5386, 0.7725], ["O", 0.8793, 0.8625, 0.5631], ["O", 0.2172, 0.1072, 0.8886], ["O", 0.6771, 0.6501, 0.9047], ["O", 0.9064, 0.0926, 0.7253], ["O", 0.2251, 0.6453, 0.5106], ["Nb", 0.0572, 0.795, 0.7489], ["O", 0.0763, 0.11, 0.7978], ["O", 0.0378, 0.945, 0.9149], ["O", 0.1916, 0.141, 0.5317], ["Nb", 0.6941, 0.1556, 0.8252], ["O", 0.7856, 0.7334, 0.8354], ["O", 0.3369, 0.0628, 0.7996], ["O", 0.031, 0.2859, 0.8623], ["Al", 0.9287, 0.3736, 0.5072], ["Nb", 0.192, 0.7572, 0.8448], ["O", 0.3797, 0.391, 0.9779], ["O", 0.2824, 0.893, 0.5288], ["O", 0.0017, 0.4991, 0.4877], ["Al", 0.1904, 0.778, 0.5358], ["O", 0.7582, 0.7815, 0.6854], ["O", 0.9205, 0.7117, 0.9038], ["O", 0.2867, 0.913, 0.6447], ["O", 0.4475, 0.4427, 0.8264], ["O", 0.8851, 0.5394, 0.9621], ["O", 0.6228, 0.7538, 0.5427], ["Al", 0.9551, 0.0508, 0.7753], ["O", 0.4356, 0.8022, 0.7857], ["Nb", 0.9338, 0.2885, 0.6036], ["Al", 0.5607, 0.9557, 0.6964], ["O", 0.4771, 0.0291, 0.7338], ["O", 0.2478, 0.4616, 0.6987], ["Nb", 0.9483, 0.3256, 0.9071], ["Al", 0.0998, 0.6808, 0.6181], ["O", 0.5325, 0.9319, 0.9115], ["O", 0.902, 0.7171, 0.7581], ["O", 0.0232, 0.3125, 0.9556], ["O", 0.5194, 0.9463, 0.4986], ["O", 0.8523, 0.2027, 0.9153], ["O", 0.5235, 0.9927, 0.6498], ["Al", 0.9505, 0.1048, 0.6738], ["Nb", 0.5345, 0.6005, 0.9179], ["O", 0.2389, 0.3614, 0.9165], ["O", 0.1521, 0.7134, 0.6677], ["O", 0.0989, 0.1012, 0.4561], ["O", 0.1084, 0.6339, 0.4411], ["Al", 0.3133, 0.5009, 0.818], ["O", 0.6423, 0.2437, 0.8817], ["O", 0.8502, 0.4185, 0.6284], ["O", 0.4828, 0.8218, 0.7022], ["Al", 0.2498, 0.0236, 0.5568], ["O", 0.647, 0.4289, 0.8425], ["Nb", 0.3425, 0.802, 0.7407], ["Al", 0.1594, 0.0143, 0.9264], ["Al", 0.6711, 0.9716, 0.9073], ["O", 0.9237, 0.898, 0.4566], ["O", 0.7393, 0.3425, 0.7137], ["O", 0.8036, 0.6416, 0.6188], ["Al", 0.3921, 0.3985, 0.9248], ["O", 0.7077, 0.0612, 0.9493], ["Al", 0.8566, 0.3942, 0.6823], ["Nb", 0.1116, 0.4673, 0.7371], ["O", 0.4579, 0.7376, 0.9448], ["O", 0.2082, 0.7928, 0.7799], ["O", 0.6896, 0.0359, 0.8594], ["O", 0.6458, 0.1387, 0.4628], ["O", 0.5296, 0.2135, 0.8201], ["O", 0.4331, 0.8415, 0.5883], ["Al", 0.1229, 0.3483, 0.8284], ["O", 0.8109, 0.7629, 0.4926], ["O", 0.087, 0.0457, 0.6672], ["O", 0.0497, 0.7609, 0.5149], ["Al", 0.5118, 0.7094, 0.6671], ["O", 0.7845, 0.873, 0.9088], ["Al", 0.7554, 0.0945, 0.7407], ["Al", 0.8654, 0.5315, 0.5886], ["O", 0.3806, 0.2537, 0.7447], ["Al", 0.132, 0.4645, 0.5926], ["Al", 0.6918, 0.6913, 0.5862], ["O", 0.6345, 0.1473, 0.766], ["Al", 0.0865, 0.6241, 0.4928], ["O", 0.357, 0.817, 0.8707], ["O", 0.8665, 0.5081, 0.8112], ["O", 0.4158, 0.2856, 0.8885], ["O", 0.4325, 0.4895, 0.4876], ["O", 0.2338, 0.2443, 0.8337], ["O", 0.4271, 0.7325, 0.4896], ["Nb", 0.006, 0.6009, 0.9387], ["Nb", 0.6927, 0.2321, 0.9355], ["O", 0.5429, 0.4438, 0.9149], ["Nb", 0.6453, 0.4762, 0.7218], ["O", 0.145, 0.0958, 0.9724], ["O", 0.8227, 0.3354, 0.4759], ["O", 0.3268, 0.6635, 0.721], ["O", 0.3105, 0.6507, 0.8248], ["O", 0.1734, 0.9236, 0.8451], ["Nb", 0.4713, 0.827, 0.529], ["Al", 0.53, 0.3321, 0.8578], ["O", 0.5972, 0.6083, 0.6908], ["Al", 0.4052, 0.8651, 0.919], ["O", 0.6076, 0.7141, 0.6276], ["O", 0.7861, 0.5317, 0.6921], ["O", 0.0902, 0.6175, 0.7462], ["O", 0.9947, 0.4251, 0.7042], ["O", 0.5531, 0.2304, 0.9612], ["Al", 0.3547, 0.7128, 0.5979], ["Al", 0.7096, 0.6637, 0.5089], ["O", 0.0767, 0.3332, 0.6114], ["O", 0.9316, 0.1337, 0.5894], ["O", 0.1994, 0.8752, 0.7176], ["O", 0.7104, 0.9869, 0.7085], ["Al", 0.7815, 0.7387, 0.8873], ["O", 0.0444, 0.492, 0.9002], ["O", 0.382, 0.6639, 0.6466], ["Al", 0.9371, 0.8517, 0.9318], ["O", 0.1991, 0.5495, 0.6268], ["Al", 0.2034, 0.5106, 0.9027], ["Al", 0.7923, 0.41, 0.8409], ["O", 0.8956, 0.3968, 0.5589], ["O", 0.0295, 0.2639, 0.5141], ["O", 0.201, 0.4636, 0.8483]]}, "definitions": "The barrier for holes is the channel's valence edge less the insulator's, and that for electrons is the insulator's conduction edge less the channel's. By our own rule, the glass's valence edge passes over one filled level for every 20 anions, which in oxides usually puts it 0.2 to 0.7 eV under the highest, and with nitrogen can put it further. Its conduction edge passes over up to as many empty levels that are spread over fewer than ten atoms.", "run_times": ["r²SCAN and HSE06 on the channel's crystal in our DFT code (8 atoms): 91 s on 16 vCPUs (AMD EPYC).", "melt, quench and vibrations of the glass with PET-MAD, 6 runs (112 atoms): 2,189 to 4,916 s each on 4 vCPUs (AMD EPYC).", "r²SCAN relaxation of the glass in our DFT code, 6 runs (112 atoms): 214 to 673 s each on 16 vCPUs (AMD EPYC, Intel Xeon).", "levels of the glass in our DFT code, once with HSE06 and twice with dielectric-dependent PBE0, 6 runs (112 atoms): 176 to 560 s each on 16 vCPUs (AMD EPYC, Intel Xeon).", "melt and quench of the insulator on the channel with PET-MAD, 10 runs (257 atoms): 615 to 1,809 s each on 16 vCPUs (AMD EPYC, Intel Xeon).", "r²SCAN relaxation of the stack in our DFT code, 10 runs (257 atoms): 225 to 417 s each on 16 vCPUs (AMD EPYC, Intel Xeon)."]}